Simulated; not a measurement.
{"formula": "CaMnSiO4(OH)", "space_group": "P2_12_12_1", "property": "infrared spectrum", "method": {"name": "r²SCAN+U (U = 1.7 eV on Mn), from the harmonic vibrations at Γ and the Born charges, with those charges from Berry phases, and with the electronic permittivity in HSE06", "program": "dft", "known_error": "In our tests of r²SCAN on 200 measured infrared and Raman lines of 41 crystals, half of the frequencies were within 1.6% and nine in ten within 7%, soft ones worst, but no intensity was compared with a measurement; none of those tests was on a magnet."}, "notes": ["In our tests HSE06's electronic permittivity was 5% below the measured one in MnO, and 7 to 25% below PBEsol+U's in four oxides.", "By symmetry, the optical modes are 27A, seen in Raman spectra alone; and 26B1 + 26B2 + 26B3, seen in both Raman and infrared spectra.", "Only a few kinds of bond are examined in naming a mode's motion, so it may also stretch others.", "The lines are at their harmonic, transverse frequencies. Stability away from Γ wasn't calculated. Intensities are areas, averaged over directions and for a mole of the formula as it's written. A relative one has the largest as 100, and is null where symmetry forbids the line. Brackets give the direction of the field that is absorbed. Only the main shares of the kinetic energy are given.", "The remaining notes are on the crystal's structure and ground state.", "In our tests on oxides, the gap in r²SCAN with a U missed measured ones by 0.5 eV on average, and was about as often too wide as too narrow.", "r²SCAN+U can choose the wrong magnetic order, or give one to a crystal that really has none."], "caution": "Some of these results are doubtful; see the notes after them.", "structure": {"cell": {"a": 5.856, "b": 7.237, "c": 8.714}, "sites": [["Ca", "4a", 0.0203, 0.1224, 0.3222], ["Mn", "4a", 0.2468, 0.2567, 0.9966], ["H", "4a", 0.0259, 0.9277, 0.9757], ["Si", "4a", 0.0114, 0.6315, 0.8185], ["O", "4a", 0.0024, 0.1071, 0.0591], ["O", "4a", 0.0096, 0.9566, 0.5643], ["O", "4a", 0.0793, 0.7992, 0.9408], ["O", "4a", 0.2271, 0.1599, 0.7751], ["O", "4a", 0.2382, 0.6236, 0.7092]], "relaxed_in": "r²SCAN+U (U = 1.7 eV on Mn)", "starting_structure": "a measured one from the Crystallography Open Database"}, "values": {"infrared_active_lines": 78, "strongest_line_cm-1": 2477, "its_intensity_km_per_mol": 4139, "total_intensity_km_per_mol": 11343, "highest_polar_longitudinal_frequency_cm-1": 2620, "lines": [{"frequency_cm-1": 126, "symmetry": "B1 (∥ c)", "relative_intensity": 0, "raman_active": true, "kinetic_energy": "O 39%, Ca 36%, Mn 19%"}, {"frequency_cm-1": 132, "symmetry": "A", "relative_intensity": null, "raman_active": true, "kinetic_energy": "Mn 34%, Ca 32%, O 29%"}, {"frequency_cm-1": 134, "symmetry": "B2 (∥ b)", "relative_intensity": 0, "raman_active": true, "kinetic_energy": "Ca 37%, O 30%, Mn 25%"}, {"frequency_cm-1": 139, "symmetry": "A", "relative_intensity": null, "raman_active": true, "kinetic_energy": "O 61%, Mn 30%"}, {"frequency_cm-1": 143, "symmetry": "B1 (∥ c)", "relative_intensity": 0, "raman_active": true, "kinetic_energy": "Ca 44%, O 28%, Mn 16%"}, {"frequency_cm-1": 147, "symmetry": "A", "relative_intensity": null, "raman_active": true, "kinetic_energy": "Ca 55%, Mn 25%, O 17%"}, {"frequency_cm-1": 154, "symmetry": "B3 (∥ a)", "relative_intensity": 0, "raman_active": true, "kinetic_energy": "O 76%"}, {"frequency_cm-1": 154, "symmetry": "A", "relative_intensity": null, "raman_active": true, "kinetic_energy": "Ca 49%, O 32%"}, {"frequency_cm-1": 162, "symmetry": "B3 (∥ a)", "relative_intensity": 1, "raman_active": true, "kinetic_energy": "Ca 49%, Mn 37%"}, {"frequency_cm-1": 164, "symmetry": "B2 (∥ b)", "relative_intensity": 0, "raman_active": true, "kinetic_energy": "Ca 84%"}, {"frequency_cm-1": 173, "symmetry": "B3 (∥ a)", "relative_intensity": 0, "raman_active": true, "kinetic_energy": "O 64%, Ca 23%"}, {"frequency_cm-1": 174, "symmetry": "A", "relative_intensity": null, "raman_active": true, "kinetic_energy": "O 58%, Si 21%, Ca 16%", "motion": "shifts HSiO₄ groups"}, {"frequency_cm-1": 183, "symmetry": "B2 (∥ b)", "relative_intensity": 0, "raman_active": true, "kinetic_energy": "O 57%, Ca 18%"}, {"frequency_cm-1": 191, "symmetry": "B2 (∥ b)", "relative_intensity": 4, "raman_active": true, "kinetic_energy": "Ca 48%, O 38%"}, {"frequency_cm-1": 192, "symmetry": "B1 (∥ c)", "relative_intensity": 0, "raman_active": true, "kinetic_energy": "O 47%, Mn 24%, Si 15%"}, {"frequency_cm-1": 194, "symmetry": "B3 (∥ a)", "relative_intensity": 2, "raman_active": true, "kinetic_energy": "Mn 75%"}, {"frequency_cm-1": 195, "symmetry": "A", "relative_intensity": null, "raman_active": true, "kinetic_energy": "O 44%, Ca 31%, Si 21%", "motion": "shifts HSiO₄ groups"}, {"frequency_cm-1": 202, "symmetry": "B2 (∥ b)", "relative_intensity": 0, "raman_active": true, "kinetic_energy": "O 89%", "motion": "turns HSiO₄ groups"}, {"frequency_cm-1": 203, "symmetry": "A", "relative_intensity": null, "raman_active": true, "kinetic_energy": "Mn 42%, O 26%, Ca 23%"}, {"frequency_cm-1": 216, "symmetry": "B1 (∥ c)", "relative_intensity": 0, "raman_active": true, "kinetic_energy": "Ca 62%, O 36%"}, {"frequency_cm-1": 217, "symmetry": "B3 (∥ a)", "relative_intensity": 0, "raman_active": true, "kinetic_energy": "O 42%, Si 23%, Ca 22%"}, {"frequency_cm-1": 224, "symmetry": "B1 (∥ c)", "relative_intensity": 0, "raman_active": true, "kinetic_energy": "O 54%, Si 20%, Ca 20%", "motion": "shifts HSiO₄ groups"}, {"frequency_cm-1": 229, "symmetry": "B3 (∥ a)", "relative_intensity": 0, "raman_active": true, "kinetic_energy": "Ca 50%, O 35%"}, {"frequency_cm-1": 230, "symmetry": "B2 (∥ b)", "relative_intensity": 0, "raman_active": true, "kinetic_energy": "O 60%, Ca 24%"}, {"frequency_cm-1": 231, "symmetry": "A", "relative_intensity": null, "raman_active": true, "kinetic_energy": "Mn 76%, O 22%"}, {"frequency_cm-1": 240, "symmetry": "B1 (∥ c)", "relative_intensity": 0, "raman_active": true, "kinetic_energy": "O 89%", "motion": "turns HSiO₄ groups"}, {"frequency_cm-1": 248, "symmetry": "B2 (∥ b)", "relative_intensity": 0, "raman_active": true, "kinetic_energy": "O 51%, Mn 20%"}, {"frequency_cm-1": 250, "symmetry": "B3 (∥ a)", "relative_intensity": 2, "raman_active": true, "kinetic_energy": "Mn 45%, Ca 27%, O 26%"}, {"frequency_cm-1": 250, "symmetry": "A", "relative_intensity": null, "raman_active": true, "kinetic_energy": "O 55%, Ca 26%"}, {"frequency_cm-1": 254, "symmetry": "B3 (∥ a)", "relative_intensity": 0, "raman_active": true, "kinetic_energy": "O 41%, Ca 38%, Si 17%"}, {"frequency_cm-1": 263, "symmetry": "B1 (∥ c)", "relative_intensity": 1, "raman_active": true, "kinetic_energy": "Ca 41%, O 28%, Mn 19%"}, {"frequency_cm-1": 264, "symmetry": "B2 (∥ b)", "relative_intensity": 0, "raman_active": true, "kinetic_energy": "O 86%", "motion": "turns HSiO₄ groups"}, {"frequency_cm-1": 270, "symmetry": "B1 (∥ c)", "relative_intensity": 4, "raman_active": true, "kinetic_energy": "O 44%, Ca 25%, Mn 16%"}, {"frequency_cm-1": 271, "symmetry": "A", "relative_intensity": null, "raman_active": true, "kinetic_energy": "O 54%, Ca 28%"}, {"frequency_cm-1": 277, "symmetry": "A", "relative_intensity": null, "raman_active": true, "kinetic_energy": "O 65%, Ca 24%"}, {"frequency_cm-1": 278, "symmetry": "B3 (∥ a)", "relative_intensity": 0, "raman_active": true, "kinetic_energy": "O 48%, Ca 37%"}, {"frequency_cm-1": 286, "symmetry": "B2 (∥ b)", "relative_intensity": 0, "raman_active": true, "kinetic_energy": "O 48%, Mn 29%"}, {"frequency_cm-1": 291, "symmetry": "B3 (∥ a)", "relative_intensity": 3, "raman_active": true, "kinetic_energy": "O 62%, Mn 17%"}, {"frequency_cm-1": 325, "symmetry": "A", "relative_intensity": null, "raman_active": true, "kinetic_energy": "O 80%, Mn 16%", "motion": "turns HSiO₄ groups"}, {"frequency_cm-1": 326, "symmetry": "B1 (∥ c)", "relative_intensity": 2, "raman_active": true, "kinetic_energy": "O 63%, Mn 26%"}, {"frequency_cm-1": 330, "symmetry": "B2 (∥ b)", "relative_intensity": 1, "raman_active": true, "kinetic_energy": "O 39%, Ca 27%, Mn 27%"}, {"frequency_cm-1": 340, "symmetry": "B3 (∥ a)", "relative_intensity": 0, "raman_active": true, "kinetic_energy": "O 94%", "motion": "bends HSiO₄ groups"}, {"frequency_cm-1": 348, "symmetry": "B1 (∥ c)", "relative_intensity": 0, "raman_active": true, "kinetic_energy": "O 66%, Mn 21%"}, {"frequency_cm-1": 353, "symmetry": "B3 (∥ a)", "relative_intensity": 2, "raman_active": true, "kinetic_energy": "O 87%", "motion": "turns HSiO₄ groups"}, {"frequency_cm-1": 356, "symmetry": "A", "relative_intensity": null, "raman_active": true, "kinetic_energy": "O 96%", "motion": "bends HSiO₄ groups"}, {"frequency_cm-1": 362, "symmetry": "B1 (∥ c)", "relative_intensity": 5, "raman_active": true, "kinetic_energy": "O 54%, Mn 37%"}, {"frequency_cm-1": 365, "symmetry": "B2 (∥ b)", "relative_intensity": 2, "raman_active": true, "kinetic_energy": "Mn 62%, O 31%"}, {"frequency_cm-1": 376, "symmetry": "B1 (∥ c)", "relative_intensity": 1, "raman_active": true, "kinetic_energy": "O 85%", "motion": "stretches Mn–O"}, {"frequency_cm-1": 384, "symmetry": "B2 (∥ b)", "relative_intensity": 0, "raman_active": true, "kinetic_energy": "O 90%", "motion": "bends HSiO₄ groups"}, {"frequency_cm-1": 386, "symmetry": "A", "relative_intensity": null, "raman_active": true, "kinetic_energy": "O 90%", "motion": "bends HSiO₄ groups"}, {"frequency_cm-1": 393, "symmetry": "B3 (∥ a)", "relative_intensity": 0, "raman_active": true, "kinetic_energy": "O 78%, Si 18%"}, {"frequency_cm-1": 414, "symmetry": "A", "relative_intensity": null, "raman_active": true, "kinetic_energy": "O 93%", "motion": "bends HSiO₄ groups"}, {"frequency_cm-1": 417, "symmetry": "B3 (∥ a)", "relative_intensity": 0, "raman_active": true, "kinetic_energy": "O 86%", "motion": "bends HSiO₄ groups"}, {"frequency_cm-1": 429, "symmetry": "B1 (∥ c)", "relative_intensity": 9, "raman_active": true, "kinetic_energy": "O 72%"}, {"frequency_cm-1": 430, "symmetry": "B2 (∥ b)", "relative_intensity": 2, "raman_active": true, "kinetic_energy": "O 79%", "motion": "bends HSiO₄ groups"}, {"frequency_cm-1": 439, "symmetry": "B2 (∥ b)", "relative_intensity": 3, "raman_active": true, "kinetic_energy": "O 85%", "motion": "bends HSiO₄ groups"}, {"frequency_cm-1": 442, "symmetry": "A", "relative_intensity": null, "raman_active": true, "kinetic_energy": "O 74%, Si 23%", "motion": "bends HSiO₄ groups"}, {"frequency_cm-1": 448, "symmetry": "B1 (∥ c)", "relative_intensity": 2, "raman_active": true, "kinetic_energy": "O 84%", "motion": "bends HSiO₄ groups"}, {"frequency_cm-1": 470, "symmetry": "B1 (∥ c)", "relative_intensity": 0, "raman_active": true, "kinetic_energy": "O 83%"}, {"frequency_cm-1": 471, "symmetry": "B2 (∥ b)", "relative_intensity": 13, "raman_active": true, "kinetic_energy": "O 75%"}, {"frequency_cm-1": 478, "symmetry": "A", "relative_intensity": null, "raman_active": true, "kinetic_energy": "O 79%, Si 19%", "motion": "bends HSiO₄ groups"}, {"frequency_cm-1": 500, "symmetry": "B3 (∥ a)", "relative_intensity": 0, "raman_active": true, "kinetic_energy": "O 90%", "motion": "bends HSiO₄ groups"}, {"frequency_cm-1": 510, "symmetry": "B1 (∥ c)", "relative_intensity": 0, "raman_active": true, "kinetic_energy": "O 76%, Si 21%", "motion": "bends HSiO₄ groups"}, {"frequency_cm-1": 510, "symmetry": "B2 (∥ b)", "relative_intensity": 1, "raman_active": true, "kinetic_energy": "O 81%, Si 17%", "motion": "bends HSiO₄ groups"}, {"frequency_cm-1": 521, "symmetry": "A", "relative_intensity": null, "raman_active": true, "kinetic_energy": "O 73%, Si 19%", "motion": "bends HSiO₄ groups"}, {"frequency_cm-1": 526, "symmetry": "B2 (∥ b)", "relative_intensity": 2, "raman_active": true, "kinetic_energy": "O 74%, Si 18%", "motion": "bends HSiO₄ groups"}, {"frequency_cm-1": 526, "symmetry": "B3 (∥ a)", "relative_intensity": 5, "raman_active": true, "kinetic_energy": "O 80%", "motion": "stretches Mn–O"}, {"frequency_cm-1": 529, "symmetry": "B1 (∥ c)", "relative_intensity": 0, "raman_active": true, "kinetic_energy": "O 71%, Si 16%", "motion": "bends HSiO₄ groups"}, {"frequency_cm-1": 531, "symmetry": "B3 (∥ a)", "relative_intensity": 0, "raman_active": true, "kinetic_energy": "O 87%", "motion": "bends HSiO₄ groups"}, {"frequency_cm-1": 537, "symmetry": "B3 (∥ a)", "relative_intensity": 4, "raman_active": true, "kinetic_energy": "O 75%, Si 17%", "motion": "bends HSiO₄ groups"}, {"frequency_cm-1": 554, "symmetry": "A", "relative_intensity": null, "raman_active": true, "kinetic_energy": "O 85%", "motion": "stretches Mn–O"}, {"frequency_cm-1": 575, "symmetry": "B3 (∥ a)", "relative_intensity": 11, "raman_active": true, "kinetic_energy": "O 78%, Mn 18%", "motion": "stretches Mn–O"}, {"frequency_cm-1": 575, "symmetry": "A", "relative_intensity": null, "raman_active": true, "kinetic_energy": "O 79%, Mn 17%", "motion": "stretches Mn–O"}, {"frequency_cm-1": 592, "symmetry": "B1 (∥ c)", "relative_intensity": 0, "raman_active": true, "kinetic_energy": "O 90%", "motion": "stretches Mn–O"}, {"frequency_cm-1": 597, "symmetry": "B2 (∥ b)", "relative_intensity": 3, "raman_active": true, "kinetic_energy": "O 69%, Mn 25%", "motion": "stretches Mn–O"}, {"frequency_cm-1": 609, "symmetry": "B2 (∥ b)", "relative_intensity": 4, "raman_active": true, "kinetic_energy": "O 83%", "motion": "stretches Mn–O"}, {"frequency_cm-1": 616, "symmetry": "B1 (∥ c)", "relative_intensity": 0, "raman_active": true, "kinetic_energy": "O 69%, Mn 27%", "motion": "stretches Mn–O"}, {"frequency_cm-1": 806, "symmetry": "A", "relative_intensity": null, "raman_active": true, "kinetic_energy": "O 83%", "motion": "stretches Si–O"}, {"frequency_cm-1": 812, "symmetry": "B2 (∥ b)", "relative_intensity": 0, "raman_active": true, "kinetic_energy": "O 81%", "motion": "stretches Si–O"}, {"frequency_cm-1": 814, "symmetry": "B3 (∥ a)", "relative_intensity": 0, "raman_active": true, "kinetic_energy": "O 96%", "motion": "stretches Si–O symmetrically"}, {"frequency_cm-1": 823, "symmetry": "B1 (∥ c)", "relative_intensity": 2, "raman_active": true, "kinetic_energy": "O 90%", "motion": "stretches Si–O symmetrically"}, {"frequency_cm-1": 847, "symmetry": "B2 (∥ b)", "relative_intensity": 6, "raman_active": true, "kinetic_energy": "O 72%, Si 27%", "motion": "stretches Si–O"}, {"frequency_cm-1": 863, "symmetry": "B1 (∥ c)", "relative_intensity": 4, "raman_active": true, "kinetic_energy": "O 63%, Si 35%", "motion": "stretches Si–O"}, {"frequency_cm-1": 873, "symmetry": "A", "relative_intensity": null, "raman_active": true, "kinetic_energy": "O 56%, Si 42%", "motion": "stretches Si–O antisymmetrically"}, {"frequency_cm-1": 875, "symmetry": "B3 (∥ a)", "relative_intensity": 3, "raman_active": true, "kinetic_energy": "O 60%, Si 37%", "motion": "stretches Si–O"}, {"frequency_cm-1": 879, "symmetry": "A", "relative_intensity": null, "raman_active": true, "kinetic_energy": "O 69%, Si 31%", "motion": "stretches Si–O"}, {"frequency_cm-1": 899, "symmetry": "B1 (∥ c)", "relative_intensity": 13, "raman_active": true, "kinetic_energy": "O 56%, Si 44%", "motion": "stretches Si–O antisymmetrically"}, {"frequency_cm-1": 903, "symmetry": "A", "relative_intensity": null, "raman_active": true, "kinetic_energy": "O 61%, Si 37%", "motion": "stretches Si–O antisymmetrically"}, {"frequency_cm-1": 904, "symmetry": "B2 (∥ b)", "relative_intensity": 0, "raman_active": true, "kinetic_energy": "O 56%, Si 44%", "motion": "stretches Si–O antisymmetrically"}, {"frequency_cm-1": 904, "symmetry": "B3 (∥ a)", "relative_intensity": 16, "raman_active": true, "kinetic_energy": "O 57%, Si 42%", "motion": "stretches Si–O antisymmetrically"}, {"frequency_cm-1": 911, "symmetry": "B1 (∥ c)", "relative_intensity": 5, "raman_active": true, "kinetic_energy": "O 54%, Si 45%", "motion": "stretches Si–O antisymmetrically"}, {"frequency_cm-1": 916, "symmetry": "B2 (∥ b)", "relative_intensity": 7, "raman_active": true, "kinetic_energy": "O 56%, Si 41%", "motion": "stretches Si–O antisymmetrically"}, {"frequency_cm-1": 983, "symmetry": "B3 (∥ a)", "relative_intensity": 0, "raman_active": true, "kinetic_energy": "O 56%, Si 42%", "motion": "stretches Si–O antisymmetrically"}, {"frequency_cm-1": 1022, "symmetry": "B1 (∥ c)", "relative_intensity": 4, "raman_active": true, "kinetic_energy": "H 88%", "motion": "bends HSiO₄ groups"}, {"frequency_cm-1": 1022, "symmetry": "A", "relative_intensity": null, "raman_active": true, "kinetic_energy": "H 91%", "motion": "bends HSiO₄ groups"}, {"frequency_cm-1": 1029, "symmetry": "B3 (∥ a)", "relative_intensity": 0, "raman_active": true, "kinetic_energy": "H 92%", "motion": "bends HSiO₄ groups"}, {"frequency_cm-1": 1040, "symmetry": "B2 (∥ b)", "relative_intensity": 3, "raman_active": true, "kinetic_energy": "H 84%", "motion": "bends HSiO₄ groups"}, {"frequency_cm-1": 1079, "symmetry": "B1 (∥ c)", "relative_intensity": 0, "raman_active": true, "kinetic_energy": "H 96%", "motion": "bends HSiO₄ groups"}, {"frequency_cm-1": 1080, "symmetry": "B2 (∥ b)", "relative_intensity": 2, "raman_active": true, "kinetic_energy": "H 96%", "motion": "bends HSiO₄ groups"}, {"frequency_cm-1": 1096, "symmetry": "A", "relative_intensity": null, "raman_active": true, "kinetic_energy": "H 95%", "motion": "bends HSiO₄ groups"}, {"frequency_cm-1": 1100, "symmetry": "B3 (∥ a)", "relative_intensity": 2, "raman_active": true, "kinetic_energy": "H 94%", "motion": "bends HSiO₄ groups"}, {"frequency_cm-1": 2473, "symmetry": "B1 (∥ c)", "relative_intensity": 10, "raman_active": true, "kinetic_energy": "H 91%", "motion": "stretches O–H"}, {"frequency_cm-1": 2477, "symmetry": "B2 (∥ b)", "relative_intensity": 100, "raman_active": true, "kinetic_energy": "H 91%", "motion": "stretches O–H"}, {"frequency_cm-1": 2513, "symmetry": "A", "relative_intensity": null, "raman_active": true, "kinetic_energy": "H 92%", "motion": "stretches O–H"}, {"frequency_cm-1": 2547, "symmetry": "B3 (∥ a)", "relative_intensity": 3, "raman_active": true, "kinetic_energy": "H 92%", "motion": "stretches O–H"}]}, "ground_state": {"method": "r²SCAN+U", "program": "dft", "energy_above_hull_meV_per_atom": 0, "magnetic_order": "ferromagnetic"}, "notes_on_the_results": {"notes": ["The Born charges, as means over directions and each element's atoms, are 2.45 for Ca, 3.14 for Mn, 0.96 for H, 3.39 for Si and −1.99 for O. A line's dipole needn't follow from the mean Born charges, since their principal values run from 2.33 to 4.26 for Mn, from 0.27 to 2.26 for H and from −3.00 to −1.25 for O.", "A proton lies in a short hydrogen bond, which harmonic vibrations describe poorly.", "The remaining notes are on the crystal's structure and ground state.", "The gap depends on the magnetic order: on the k-points of the final runs in r²SCAN+U, an order with opposed spins at +1.3 meV per Mn has a gap about 0.3 eV wider than the given order's."]}, "run_times": {"this_property": ["r²SCAN+U finite-difference Γ-point phonons with their ground state (36 atoms, 54 k-points, spin-polarised): 29 min on 16 vCPUs (Intel Xeon).", "r²SCAN+U single point with Berry-phase polarisation, 55 runs (36 atoms, 80 k-points, spin-polarised): 23 s to 2.4 min each on 16 vCPUs, summing to 49 min.", "HSE06 single point (36 atoms, 18 k-points, spin-polarised): 6.0 min on 16 vCPUs (Intel Xeon).", "HSE06 DFPT permittivity and Born charges with their ground state (36 atoms, 18 k-points, further k-points of its own for the field's response, spin-polarised): 11 min on 32 vCPUs (Intel Xeon).", "Together these used 28 vCPU-hours."]}}